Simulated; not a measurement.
{"formula": "TlPb2Br5", "space_group": "I4/mcm", "property": "electric field gradients and quadrupole couplings", "method": {"name": "r²SCAN+rVV10", "program": "dft", "known_error": "In our tests on 74 crystals, 83 quadrupole couplings of various elements lay typically 10% from the measured ones, and within 25% four times in five, though small ones can be far off."}, "notes": ["The gradients are for atoms at rest. Vzz is the tensor's principal value of largest size. A coupling is the size of eQVzz/h, for the isotope's tabulated quadrupole moment Q (Stone, IAEA, INDC(NDS)-0833, 2021). A site's number counts its element's sites in the structure's order.", "Spin–orbit coupling is left out, which can move the gradients at and beside Tl and Pb. In our tests it moved some heavy elements' by next to nothing, and Bi's in Bi₂Se₃ by over half.", "We haven't compared a gradient at Tl and Pb with measurement, so the known error doesn't cover it.", "The remaining notes are on the crystal's structure and ground state.", "Without spin–orbit coupling, the gap in r²SCAN+rVV10 of a halide of Tl or Pb is typically about 10% too narrow.", "With spin–orbit coupling a gap in r²SCAN+rVV10 is usually too narrow, so it needn't be nearer the real one than the gap without."], "structure": {"cell": {"a": 8.361, "c": 14.043}, "sites": [["Tl", "4a", 0, 0, 0.25], ["Pb", "8h", 0.1623, 0.6623, 0], ["Br", "4c", 0, 0, 0], ["Br", "16l", 0.155, 0.655, 0.3593]], "relaxed_in": "r²SCAN+rVV10", "starting_structure": "a calculated one from the Open Quantum Materials Database"}, "values": {"sites": {"Tl": {"Vzz_1e21_V_per_m2": -0.037, "asymmetry": 0.0}, "Pb": {"Vzz_1e21_V_per_m2": 14.5, "asymmetry": 0.7}, "Br1": {"Vzz_1e21_V_per_m2": -13.3, "asymmetry": 0.0, "Vzz_axis": "along c", "isotope": "79Br", "quadrupole_coupling_size_MHz": 99.5, "highest_NQR_line_MHz": 49.8}, "Br2": {"Vzz_1e21_V_per_m2": 6.33, "asymmetry": 0.27, "Vzz_axis": "towards a neighbouring Pb", "isotope": "79Br", "quadrupole_coupling_size_MHz": 47.2, "highest_NQR_line_MHz": 23.9}}}, "ground_state": {"method": "r²SCAN+rVV10", "program": "dft", "energy_above_hull_meV_per_atom": 0, "magnetic_order": "none"}, "notes_on_the_results": {"notes": ["By Löwdin's projections, Br1's p orbital along the axis of Vzz holds 1.87 electrons, and the two across it 1.75 each on average; Br2's p orbital along the axis of Vzz holds 1.74 electrons, and the two across it 1.81 each on average. These counts move charge from anions to cations, so they compare only between sites with like neighbours, and to about 0.03 electron. In our tests an imbalance of under 0.2 electron followed the gradient poorly."]}, "run_times": {"this_property": ["r²SCAN+rVV10 single point with electric field gradients (16 atoms, 75 k-points): 34 s on 4 vCPUs (Intel Xeon).", "r²SCAN+rVV10 single point (16 atoms, 75 k-points): 33 s on 4 vCPUs (Intel Xeon).", "Together these used 4.5 vCPU-minutes."]}}